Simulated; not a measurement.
{"formula": "Cu2ZnSiSe2S2", "space_group": "Fmm2", "property": "band gap under pressure", "method": {"name": "r²SCAN, from cells of slightly less and more volume with the shape and atoms relaxed, at 0 K", "program": "dft", "known_error": "In our tests of r²SCAN on nine mostly stiff crystals without moments, the gap's dE/d ln V was on average 1.0 eV from the measured one and its dE/dP 7 meV per GPa, though a soft crystal's error per GPa can be many times that."}, "notes": ["The remaining notes are on the crystal's structure and ground state.", "r²SCAN puts Cu's and Ag's filled d levels too high, so such a compound's gap is typically 0.6 to 1.1 eV too narrow, and can close."], "structure": {"cell": {"a": 7.535, "b": 7.652, "c": 10.792}, "sites": [["Cu", "8b", 0.25, 0.25, 0], ["Zn", "4a", 0, 0, 0.2303], ["Si", "4a", 0, 0, 0.7315], ["Se", "8c", 0, 0.2376, 0.8604], ["S", "8d", 0.232, 0, 0.6124]], "relaxed_in": "r²SCAN", "starting_structure": "a calculated one from the Open Quantum Materials Database"}, "values": {"gap_slope_with_pressure_meV_per_GPa": 57.2, "gap_slope_with_log_volume_eV": -4.53, "least_direct_gap_slope_with_log_volume_eV": -4.53, "hydrostatic_bulk_modulus_GPa": 79.2}, "ground_state": {"method": "r²SCAN", "program": "dft", "energy_above_hull_meV_per_atom": 14, "band_gap_eV": 1.21, "magnetic_order": "none"}, "notes_on_the_results": {"notes": ["With 2% less and more volume (steps of 0.02 in ln V), and the shape and atoms relaxed, the pressure changes by +1.66 and −1.51 GPa, which is a bulk modulus of 79.2 GPa. Each 1% of volume changes a by 0.36%, b by 0.30% and c by 0.34%.", "The r²SCAN gap changes by +92 meV when squeezed and by −90 meV when stretched, so dE/d ln V is −4.53 eV and dE/dP is 57.2 meV per GPa.", "The gap stays direct, so the least direct gap has nearly the same slope."]}, "run_times": {"this_property": ["r²SCAN relaxation in a fixed cell, 6 runs (8 atoms, 245 k-points): from 11 s (2 steps) to 22 s (6 steps) on 16 vCPUs (AMD EPYC), summing to 89 s.", "r²SCAN single point with band energies, 3 runs (8 atoms, 75 k-points, bands at 32 k-points): 10 to 11 s each on 4 vCPUs (AMD EPYC), summing to 32 s.", "Together these used 26 vCPU-minutes."]}}